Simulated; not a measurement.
{"material": "amorphous W₄₀Pb₃₆Te₂₄ oxide", "nominal_atomic_percent": {"O": 67.11, "Pb": 11.84, "Te": 7.89, "W": 13.16}, "how_its_cells_were_made": "The learned potential PET-MAD-S 1.6 cooled 6 melts of about 101 atoms (starting temperature 3800 to 4400 K) at 84 to 97 K/ps, with its pressure corrected to DFT's, to 45% of their starting temperature, and then to 300 K in a few ps. VASP, in r²SCAN+rVV10 without spin, then relaxed each glass's atoms and volume at 0 K. Springs kept the hot anions from pairing. So fast a quench leaves more disorder than a real glass has, and the composition may really crystallise or unmix.", "cell": "Number 4 of 6. One cell's values scatter about the glass's.", "atoms_in_the_cell": {"O": 70, "Pb": 12, "Te": 8, "W": 14}, "structure": {"method": "A learned potential's quench, last relaxed in r²SCAN+rVV10 by our DFT code.", "cubic_cell_side_angstrom": 11.849, "positions_angstrom": {"O": [[6.62, 10.71, 6.73], [7.05, 9.31, 2.31], [7.57, 4.94, 3.23], [9.23, 2.61, 2.48], [3.67, 0.52, 7.1], [0.34, 8.78, 7.09], [0.24, 7.13, 4.94], [1.58, 10.87, 8.59], [5.84, 8.06, 7.67], [8.93, 3.94, 9.54], [5.59, 5.53, 8.72], [5.58, 0.91, 11.56], [10.55, 1.09, 11.58], [5.66, 2.19, 8.55], [3.21, 1.05, 10.02], [7.86, 6.26, 7.34], [7.32, 11.51, 3.81], [10.23, 10.2, 0.59], [10.55, 5.25, 6.25], [4.15, 2.75, 1.22], [7.99, 10.54, 11.0], [2.7, 8.16, 5.47], [0.89, 5.94, 7.46], [7.94, 4.17, 0.5], [8.67, 1.02, 6.36], [8.39, 8.44, 8.93], [3.23, 7.91, 9.13], [11.65, 6.61, 11.65], [10.93, 9.47, 9.94], [4.72, 10.4, 9.89], [10.4, 7.94, 2.24], [4.16, 9.84, 7.3], [8.16, 1.68, 10.72], [5.64, 1.18, 6.03], [0.15, 11.4, 2.05], [4.69, 8.86, 0.6], [2.37, 5.42, 4.92], [3.89, 3.39, 10.76], [3.97, 4.52, 2.83], [10.18, 5.27, 1.75], [0.34, 9.6, 3.97], [2.19, 9.42, 11.25], [10.56, 6.05, 9.11], [9.11, 11.17, 8.69], [1.77, 2.41, 11.59], [5.4, 3.93, 6.51], [2.66, 7.01, 1.07], [0.66, 3.68, 6.23], [2.99, 9.7, 2.44], [1.45, 4.56, 9.76], [9.02, 7.98, 11.49], [0.11, 4.56, 3.61], [8.55, 7.05, 4.82], [9.6, 10.25, 3.21], [7.67, 6.1, 10.23], [11.3, 0.06, 6.97], [2.16, 2.18, 2.92], [3.13, 0.19, 0.87], [0.79, 1.95, 9.07], [5.9, 8.01, 10.08], [5.83, 6.46, 5.01], [3.53, 2.76, 5.26], [5.04, 1.59, 3.32], [0.7, 8.73, 1.42], [9.37, 10.04, 5.99], [10.77, 3.6, 11.12], [3.14, 3.04, 8.09], [1.78, 10.7, 5.85], [4.69, 10.66, 4.6], [5.24, 5.35, 0.35]], "Pb": [[4.0, 6.25, 6.4], [6.38, 3.81, 10.4], [0.82, 11.21, 10.68], [7.33, 1.75, 4.58], [5.27, 10.95, 2.22], [0.04, 2.41, 1.22], [8.63, 0.29, 0.76], [6.58, 7.46, 0.54], [6.68, 0.07, 9.51], [9.84, 7.54, 6.73], [0.79, 7.56, 9.41], [1.96, 11.49, 3.46]], "Te": [[9.7, 5.37, 10.66], [3.63, 4.58, 0.77], [1.58, 0.21, 7.2], [7.9, 9.71, 3.94], [7.45, 5.62, 5.25], [11.84, 6.82, 1.63], [9.89, 2.19, 10.07], [11.54, 4.53, 7.75]], "W": [[1.08, 8.8, 5.49], [2.1, 2.94, 9.77], [2.92, 8.75, 0.9], [4.64, 2.48, 7.12], [9.57, 11.48, 7.0], [0.63, 5.24, 5.12], [3.72, 2.79, 3.48], [11.06, 9.82, 2.1], [5.0, 11.14, 6.27], [6.81, 6.78, 8.75], [9.17, 9.28, 10.33], [8.75, 4.26, 2.05], [4.64, 8.93, 8.93], [3.86, 1.4, 11.66]]}}, "density": {"method": "The volume that VASP's r²SCAN+rVV10 gave after the learned potential's quench.", "known_error": "It was 4% from the measured density (root mean square) in 45 oxide glasses and dense films.", "g_per_cm3": 7.19}, "thermal_conductivity": {"method": "Calculated by the harmonic theory of Allen and Feldman, in r²SCAN+rVV10 without spin, by our plane-wave PAW DFT code. That relaxed the cell's atoms again at its volume, to 0.003 eV/Å, and found its force constants by perturbation theory, at 500 eV and Γ. They were interpolated to 4×4×4 wavevectors, with the long-ranged forces of the Born charges. A mode's diffusivity sums its couplings to the others by the heat flux, and we gave that sum's delta function a Gaussian's standard deviation of 0.86 meV, which is four spacings of the lower half of the modes. The modes have Bose–Einstein statistics, and the structure is frozen at every temperature. Anharmonicity, the long free paths of sound waves, any electrons' heat and a film's interfaces are left out.", "known_error": "It usually reads low, and it failed its check on films. For about 55 bulk oxide glasses at room temperature, it gave a median 0.8 of the measured value, and 0.65 to 1.1 for eight in ten. About a quarter of those were measured as diffusivities, which we multiplied by our own heat capacities. For 19 oxide and nitride films the median was 0.8 too, but that range was 0.5 to 1.6, and it predicted the changes between one laboratory's films no better than assuming none. In–Zn and In–Ga–Zn oxides read 0.45 to 0.75, and no oxide of Hf or Zr could be checked. Other temperatures are nearly unchecked, and the cold values can be much lower still, as Si₃N₄'s was at 100 K.", "at_300_k_w_per_m_k": 0.43, "along_x_y_and_z_at_300_k_w_per_m_k": [0.429, 0.377, 0.482], "by_temperature_w_per_m_k": {"100 K": 0.263, "150 K": 0.329, "200 K": 0.373, "250 K": 0.406, "300 K": 0.43, "400 K": 0.461, "500 K": 0.48, "600 K": 0.492}}, "dielectric_response": {"method": "Perturbation theory in r²SCAN+rVV10 by our DFT code, on a shifted 2×2×2 mesh, with the ions' part from the harmonic modes at Γ. One soft mode can dominate that part in a cell.", "known_error": "These weren't themselves checked against measurements. In 356 oxide cells both constants were a median 2% above those of a method in VASP, whose static constant erred by about 25% against measured oxides. That one was 1.6 to 1.8 times too high for five of nine films with much La or Zr, and only 0.4 to 0.6 of the four highest measured constants, those of Nb₂O₅, SrTa₂O₆, LaLuO₃ and a bismuth borate.", "electronic_dielectric_constant": 4.37, "static_dielectric_constant": 24.9, "mean_born_charges_e": {"O": -2.16, "Pb": 3.45, "Te": 4.32, "W": 5.37}}, "run_times": ["r²SCAN+rVV10 relaxation, perturbation theory with a field and Allen–Feldman sums in our DFT code (104 atoms): 934 s on 16 vCPUs (AMD EPYC)."]}